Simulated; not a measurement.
{"material": "amorphous Ge₀.₉Sm₀.₁O₁.₉₅ on GaN", "family": "amorphous insulators on GaN and silicon carbide", "design": {"channel": "GaN", "host": "Ge", "guest": "Sm", "share": 0.1, "nitrogen": 0}, "what": "one cell of amorphous Ge₀.₉Sm₀.₁O₁.₉₅", "formula": "Sm4Ge34O74", "method": "Quenched from the melt with the learned potential PET-MAD, which also gave the vibrations, and relaxed with its cell in r²SCAN (our DFT code). The gap with vibrations is from one snapshot, so its difference from the gap at rest is noisy. A gap is at Γ. It passes over one filled level for every 20 anions, and up to as many empty ones that are spread over fewer than ten atoms. The optical permittivity is from r²SCAN in VASP.", "check_against_measurements": {"summary": "Barriers for holes were compared with 18 photoemission values from three groups, mostly of simple oxides on GaN. A change of insulator within one group's values was 0.63 eV off, against 1.03 eV for predicting no change, but among the metal oxides alone it was hardly better than predicting no change. Barriers for electrons failed the same check (1.6 eV off, no better than no change), and oxynitrides, the interface's own dipole and the other properties are unchecked.", "properties": {"barrier for holes": {"bar": "missed, with an error in a change of 0.63 eV, where 0.5 was allowed and predicting no change gives 1.03", "least_change_taken_as_resolved": "0.65 eV"}}, "failed": {"barrier for electrons": "an error in a change of 1.63 eV, against a bar of 0.50 and 1.60 for predicting no change"}}, "known_limit": "Against 12 measured cases on GaN and SiC, ten of this method's conduction edges were within about 0.8 eV, as often high as low. MgO's was about 3 eV too low, and that of an oxide of Al and Ti 1.5 eV too high. So a change in the barrier for electrons between insulators was no better than predicting none. Where our DFT code holds a lanthanide's 4f shell in the core, it uses pslibrary's PAW files with an added f projector. That projector was set by agreement with VASP, so a repeat in VASP isn't wholly independent.", "caveats": ["The learned potential treated Sm as Y. DFT has Sm with its 4f shell in the core, so the edges leave out any 4f levels.", "By our own rule, a cell is partly crystallised if its cations' strongest Bragg peak is over half a perfect crystal's. Glassy ones have 0.15 to 0.4 of it, and some lie between.", "The hybrid's gaps of these glasses can miss those of real films by about 2 eV either way. Silica's is 9.9 eV against a measured 8.9 (Afanas'ev and Stesmans, 2000), and MgO's barriers on GaN are 2.3 eV for holes and 0.1 for electrons, against a measured 1.2 and 2.8 (Supardan and colleagues, 2019)."], "quench_ps": 14.7, "partly_crystallised": false, "density_g_cm3": 4.098, "optical_permittivity_zz": 2.796, "gap_ev": {"r2scan": 3.414, "hse06": 4.574, "dielectric_dependent_pbe0": 6.433, "dielectric_dependent_pbe0_with_vibrations": 6.057}, "cations": {"Ge": {"anions_around": 4.118, "median_bond_angstrom": 1.755}, "Sm": {"anions_around": 6.5, "median_bond_angstrom": 2.423}}, "largest_force_left_ev_angstrom": 0.061, "structure_from_learned_potential": {"lattice_angstrom": [[11.948, 0.0, 0.0], [0.0, 11.948, 0.0], [0.0, 0.0, 11.948]], "sites_fractional": [["O", 0.8569, 0.0958, 0.9708], ["O", 0.6001, 0.156, 0.3273], ["O", 0.1119, 0.2016, 0.3255], ["Ge", 0.0447, 0.5431, 0.6642], ["O", 0.4217, 0.1576, 0.9343], ["Sm", 0.5701, 0.6202, 0.1627], ["Ge", 0.9458, 0.9077, 0.2254], ["O", 0.4037, 0.807, 0.3952], ["O", 0.5494, 0.8754, 0.8588], ["O", 0.3517, 0.3853, 0.9419], ["O", 0.1157, 0.9029, 0.7655], ["O", 0.7139, 0.6389, 0.6717], ["O", 0.955, 0.236, 0.5957], ["O", 0.0623, 0.4484, 0.9658], ["O", 0.2782, 0.8423, 0.6006], ["Ge", 0.586, 0.3379, 0.5105], ["Ge", 0.6704, 0.9502, 0.8299], ["Sm", 0.1095, 0.6207, 0.9674], ["O", 0.1389, 0.6493, 0.6702], ["Ge", 0.3519, 0.0748, 0.0336], ["O", 0.5749, 0.4542, 0.6038], ["Ge", 0.4396, 0.8986, 0.762], ["Ge", 0.2948, 0.5503, 0.1657], ["Ge", 0.7067, 0.4322, 0.9723], ["O", 0.5507, 0.782, 0.1051], ["O", 0.654, 0.0915, 0.8636], ["O", 0.8983, 0.2888, 0.8839], ["O", 0.0776, 0.8642, 0.2749], ["Ge", 0.3482, 0.2859, 0.1982], ["O", 0.7401, 0.0215, 0.4607], ["O", 0.331, 0.4455, 0.6655], ["O", 0.8794, 0.2489, 0.342], ["Ge", 0.9478, 0.3708, 0.9948], ["O", 0.9682, 0.0534, 0.4408], ["O", 0.893, 0.0209, 0.6544], ["O", 0.5863, 0.3894, 0.3741], ["Ge", 0.0856, 0.7752, 0.391], ["O", 0.2604, 0.2445, 0.7659], ["Ge", 0.7967, 0.5323, 0.7294], ["O", 0.9347, 0.5785, 0.759], ["O", 0.9013, 0.4727, 0.2998], ["Ge", 0.1516, 0.9041, 0.6218], ["O", 0.4702, 0.5485, 0.8039], ["O", 0.7112, 0.48, 0.8317], ["O", 0.2751, 0.406, 0.1602], ["Ge", 0.8293, 0.6883, 0.3152], ["Ge", 0.3421, 0.6731, 0.4019], ["Ge", 0.8148, 0.9635, 0.0145], ["Ge", 0.2018, 0.886, 0.8847], ["O", 0.329, 0.8247, 0.8268], ["O", 0.9537, 0.3008, 0.1281], ["O", 0.8373, 0.4658, 0.0316], ["Ge", 0.3779, 0.528, 0.9221], ["O", 0.3987, 0.5811, 0.0589], ["Ge", 0.0126, 0.5138, 0.3861], ["Ge", 0.7273, 0.7096, 0.5464], ["O", 0.0592, 0.8402, 0.5181], ["O", 0.7096, 0.2562, 0.5354], ["O", 0.7868, 0.6279, 0.4419], ["O", 0.1731, 0.6153, 0.1357], ["O", 0.1307, 0.7977, 0.9685], ["O", 0.7851, 0.8859, 0.8908], ["O", 0.7215, 0.3367, 0.1966], ["O", 0.1358, 0.44, 0.359], ["Ge", 0.5689, 0.9188, 0.1382], ["Ge", 0.8635, 0.3458, 0.233], ["O", 0.9098, 0.8781, 0.0866], ["O", 0.1966, 0.6827, 0.3847], ["O", 0.6125, 0.7677, 0.4782], ["O", 0.6832, 0.2871, 0.964], ["O", 0.6878, 0.986, 0.0847], ["Sm", 0.3132, 0.6733, 0.688], ["O", 0.2622, 0.5973, 0.8692], ["Ge", 0.9783, 0.1433, 0.3278], ["O", 0.4478, 0.9964, 0.1082], ["Ge", 0.8205, 0.2842, 0.6308], ["O", 0.3863, 0.5998, 0.2761], ["O", 0.4923, 0.3013, 0.1743], ["Sm", 0.5695, 0.1419, 0.6803], ["O", 0.4874, 0.2445, 0.5546], ["O", 0.987, 0.6612, 0.3444], ["O", 0.6716, 0.9664, 0.6789], ["O", 0.9936, 0.5243, 0.5277], ["Ge", 0.4738, 0.4361, 0.7059], ["O", 0.4336, 0.0354, 0.7243], ["O", 0.9425, 0.0538, 0.2182], ["Ge", 0.2205, 0.3456, 0.6671], ["O", 0.8516, 0.835, 0.3137], ["Ge", 0.1887, 0.3049, 0.3945], ["O", 0.7435, 0.6441, 0.2126], ["O", 0.3239, 0.2838, 0.3437], ["O", 0.8244, 0.8165, 0.571], ["O", 0.2476, 0.0068, 0.9573], ["O", 0.7533, 0.2137, 0.7401], ["Ge", 0.7853, 0.9543, 0.5827], ["Ge", 0.3723, 0.2684, 0.8581], ["Ge", 0.6034, 0.2882, 0.2675], ["Ge", 0.9944, 0.0948, 0.5783], ["O", 0.1008, 0.4151, 0.7107], ["Ge", 0.6131, 0.024, 0.3863], ["O", 0.6005, 0.5034, 0.0344], ["O", 0.8252, 0.428, 0.631], ["O", 0.292, 0.17, 0.129], ["O", 0.5942, 0.9239, 0.2843], ["O", 0.3792, 0.6153, 0.5258], ["O", 0.5167, 0.9884, 0.4947], ["Ge", 0.4885, 0.8422, 0.5098], ["O", 0.4927, 0.305, 0.7753], ["O", 0.4774, 0.8023, 0.6527], ["Ge", 0.7758, 0.1958, 0.8926], ["O", 0.1932, 0.2836, 0.5382], ["O", 0.1305, 0.0512, 0.6018]]}, "structure_after_r2scan": {"lattice_angstrom": [[12.149, 0.06, -0.414], [0.06, 11.931, -0.261], [-0.414, -0.261, 11.916]], "sites_fractional": [["O", 0.8353, 0.0993, 0.9773], ["O", 0.5881, 0.1621, 0.3511], ["O", 0.1084, 0.1897, 0.3229], ["Ge", 0.0555, 0.5454, 0.6534], ["O", 0.4112, 0.1364, 0.9315], ["Sm", 0.5715, 0.629, 0.1656], ["Ge", 0.9333, 0.9058, 0.2305], ["O", 0.4104, 0.8051, 0.3963], ["O", 0.5203, 0.8965, 0.847], ["O", 0.3625, 0.3678, 0.9444], ["O", 0.112, 0.9049, 0.7581], ["O", 0.7377, 0.6481, 0.6818], ["O", 0.9555, 0.243, 0.6093], ["O", 0.0494, 0.4351, 0.9803], ["O", 0.2897, 0.8717, 0.6152], ["Ge", 0.6039, 0.3676, 0.5135], ["Ge", 0.6459, 0.9524, 0.8268], ["Sm", 0.1106, 0.6013, 0.9395], ["O", 0.1537, 0.6445, 0.6427], ["Ge", 0.3431, 0.0709, 0.0357], ["O", 0.5854, 0.4713, 0.6221], ["Ge", 0.4065, 0.907, 0.737], ["Ge", 0.3008, 0.5502, 0.1534], ["Ge", 0.717, 0.4438, 0.9749], ["O", 0.5471, 0.7896, 0.0951], ["O", 0.6418, 0.0997, 0.8491], ["O", 0.8915, 0.2786, 0.8879], ["O", 0.0674, 0.8566, 0.2675], ["Ge", 0.3419, 0.2861, 0.2007], ["O", 0.7369, 0.033, 0.4812], ["O", 0.3315, 0.4357, 0.652], ["O", 0.8827, 0.2625, 0.3408], ["Ge", 0.9502, 0.3467, 0.0098], ["O", 0.9603, 0.0643, 0.442], ["O", 0.9025, 0.0277, 0.6617], ["O", 0.5892, 0.3999, 0.3723], ["Ge", 0.0915, 0.7726, 0.3832], ["O", 0.2571, 0.2413, 0.7605], ["Ge", 0.8234, 0.5505, 0.7513], ["O", 0.9644, 0.5943, 0.7578], ["O", 0.8928, 0.4739, 0.292], ["Ge", 0.1548, 0.9161, 0.6224], ["O", 0.4757, 0.5186, 0.802], ["O", 0.7808, 0.534, 0.8834], ["O", 0.2748, 0.4083, 0.1616], ["Ge", 0.8353, 0.6894, 0.3232], ["Ge", 0.3474, 0.6724, 0.3949], ["Ge", 0.7931, 0.97, 0.0211], ["Ge", 0.1972, 0.8759, 0.8798], ["O", 0.3232, 0.8234, 0.8226], ["O", 0.9583, 0.2775, 0.1396], ["O", 0.8341, 0.4266, 0.0729], ["Ge", 0.39, 0.5071, 0.9165], ["O", 0.4063, 0.5669, 0.0554], ["Ge", 0.0053, 0.5042, 0.3851], ["Ge", 0.7421, 0.7124, 0.5546], ["O", 0.0748, 0.8434, 0.5108], ["O", 0.7218, 0.2817, 0.526], ["O", 0.7939, 0.63, 0.4461], ["O", 0.1839, 0.6181, 0.1152], ["O", 0.1254, 0.7843, 0.9482], ["O", 0.7559, 0.8871, 0.8979], ["O", 0.7107, 0.3101, 0.1956], ["O", 0.1284, 0.4357, 0.3581], ["Ge", 0.5629, 0.9263, 0.1366], ["Ge", 0.8536, 0.3444, 0.2181], ["O", 0.8819, 0.8754, 0.0919], ["O", 0.2047, 0.6874, 0.3681], ["O", 0.6229, 0.7665, 0.4854], ["O", 0.6777, 0.309, 0.926], ["O", 0.6704, 0.0023, 0.0866], ["Sm", 0.3312, 0.6542, 0.6893], ["O", 0.2732, 0.5762, 0.8594], ["Ge", 0.9712, 0.1493, 0.3279], ["O", 0.44, 0.0044, 0.1246], ["Ge", 0.8233, 0.2876, 0.6404], ["O", 0.3919, 0.6034, 0.269], ["O", 0.4834, 0.2907, 0.1823], ["Sm", 0.563, 0.134, 0.657], ["O", 0.4949, 0.2911, 0.5636], ["O", 0.99, 0.6561, 0.3539], ["O", 0.6725, 0.955, 0.6787], ["O", 0.983, 0.5036, 0.5267], ["Ge", 0.4745, 0.4062, 0.6876], ["O", 0.4215, 0.0453, 0.7055], ["O", 0.9258, 0.051, 0.2225], ["Ge", 0.2197, 0.3435, 0.6644], ["O", 0.856, 0.8364, 0.3271], ["Ge", 0.1826, 0.3002, 0.3895], ["O", 0.7504, 0.6484, 0.2125], ["O", 0.3154, 0.2827, 0.3444], ["O", 0.8359, 0.8222, 0.5767], ["O", 0.2364, 0.9947, 0.9663], ["O", 0.7518, 0.2037, 0.7273], ["Ge", 0.7896, 0.9579, 0.5977], ["Ge", 0.3755, 0.2505, 0.8541], ["Ge", 0.6003, 0.2837, 0.2743], ["Ge", 0.9921, 0.1021, 0.5825], ["O", 0.1123, 0.4243, 0.7153], ["Ge", 0.6168, 0.0254, 0.3903], ["O", 0.6085, 0.512, 0.0283], ["O", 0.8304, 0.4294, 0.6684], ["O", 0.2819, 0.1741, 0.121], ["O", 0.6048, 0.9245, 0.2837], ["O", 0.3824, 0.6084, 0.5158], ["O", 0.5224, 0.989, 0.4927], ["Ge", 0.5015, 0.8415, 0.5111], ["O", 0.4863, 0.2832, 0.7715], ["O", 0.4781, 0.8044, 0.6477], ["Ge", 0.7645, 0.1956, 0.8835], ["O", 0.1812, 0.2813, 0.5334], ["O", 0.1286, 0.0614, 0.6063]]}, "run_times": ["r²SCAN and HSE06 on the channel's crystal in our DFT code (4 atoms): 11 s on 16 vCPUs (Intel Xeon).", "melt, quench and vibrations of the glass with PET-MAD, 6 runs (112 atoms): 1,906 to 2,384 s each on 4 vCPUs (AMD EPYC).", "r²SCAN relaxation of the glass in our DFT code, 6 runs (112 atoms): 360 to 1,316 s each on 16 vCPUs (Intel Xeon).", "levels of the glass in our DFT code, once with HSE06 and twice with dielectric-dependent PBE0, 6 runs (112 atoms): 482 to 1,051 s each on 16 vCPUs (AMD EPYC, Intel Xeon).", "melt and quench of the insulator on the channel with PET-MAD, 10 runs (295 atoms): 1,240 to 2,036 s each on 16 vCPUs (AMD EPYC).", "r²SCAN relaxation of the stack in our DFT code, 10 runs (385 atoms): 496 to 1,455 s each on 16 vCPUs (Intel Xeon)."]}